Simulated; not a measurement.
{"film": "amorphous In–Sn oxide (In:Sn = 9:1)", "defect": "one added H", "series": "Added H atoms in amorphous In–Sn oxide (In:Sn = 9:1), from site to site", "method": "Plane-wave PAW DFT in our DFT code, at the one k-point (¼, ¼, ¼) and at the film's own fixed lattice. r²SCAN found the structures, with the middle of a smooth cutoff at 330 eV in the searches and then at 540 eV. HSE06, DD-PBE0 and HISS are single points at those structures, at 510 eV. DD-PBE0 has 1/ε∞ = 0.242 of exact exchange, by the film's calculated ε∞, and HISS is a double range-separated hybrid. An even number of electrons was relaxed without spin, and then tested for a lower magnetic state in r²SCAN, but in the hybrids only at saddles with a narrow gap. \"HSE06, relaxed\" is no single point, but has each structure converged again in HSE06. At each charge DFT relaxed starting structures about the site, and for a full shell that stayed there a learned potential proposed more. The lowest form at the site was taken, which needn't be the lowest in the cell. Where hops were searched, it then settled, step by step, into any lower minimum that it reaches with its electrons kept, either over less than 0.2 eV or, if that minimum is no hop away, by a way no higher than its lowest hop. Values are for the settled form unless they say otherwise. H was searched throughout one sphere, of radius 3.5 Å about an O, so its forms lie at different places. At +1 it's a hydroxyl. At −1 it was searched as H⁻ on metal, and separately as a hydroxyl beside two electrons that metals trap within 4.2 Å of the H, and a level takes the lower of those in each method unless it says otherwise. That second search mostly began by drawing two metals together as the O between them made way, or by making room for a lone pair on any Sn, Sb or Ge. It had no learned potential, hops or settling, so how fast its form arises is unknown, and charge 0 wasn't started from it. A hop moves an O or H by over 1.5 Å to another site, or changes what an H is bonded to. It keeps any trapped electrons at every minimum and saddle on its way, and in r²SCAN has a barrier back of at least 0.15 eV. Its barrier is r²SCAN's highest saddle over the start, with no zero-point energy or correction for images. Where it has several, those within 0.1 eV of that one were tested too, and some lower ones, as where its prefactor is large. Its rate adds the waiting time over any of them that lengthens the wait by a quarter or more in some method. An untested one may still be the slowest. A rate is along that one way, and counts no time in any minimum but the start. A hop's end may fall further. A single hop may be undone, so these aren't the activation energies of diffusion. Climbing-image nudged elastic bands (NEBs) ran towards the likeliest neighbouring minima. A saddle was sought at each hump, and any that converged was relaxed down both sides, until saddles, or NEBs with no hump, joined the two ends, or a few rounds had run. The lowest hops found are given, with each sort of end in turn. Rates are from harmonic transition-state theory with quantum modes and no thermal expansion, times Skodje and Truhlar's tunnelling factor for a parabolic barrier. A prefactor is one saddle's rate divided by exp(−barrier/kT), so it includes the zero-point energy, which the barrier leaves out. Every method's rate has r²SCAN's prefactor, in which any other mode within 15 cm⁻¹ of zero counts as 15. The modes are the whole cell's, at the lower cutoff. Structures and charges are r²SCAN's. A metal counts as bonded to O and to H within 2.65 and 2.45 Å for In and 2.6 and 2.35 Å for Sn. A bond to O is broken or made if it passes that by 0.15 Å on both sides. Coordinates are in Å from the O, the vacant site, the H or the middle of two H.", "film's_making": "The film is modelled by 6 cubic and periodic cells of 153 atoms, with no surface and no hydrogen of their own. They're fully oxidised (In at +3, Sn at +4), so no cation dopes them, and they have no carriers. A learned potential cooled each from a melt, at 30 K/ps from 1,900 to 700 K, at no pressure. Its cations began mixed at random, and cells so small can't show whether they would separate. 6 more of this film's cells were dropped for beginning to crystallise. r²SCAN relaxed the cells to zero pressure, though a cube keeps a shear stress, mostly of 1 to 2 GPa, and aged them: it put a vacancy (neutral, and +2) or a proton at each O, or a hydride beside each metal atom, relaxed, undid that and relaxed again, and kept forms that were over 0.04 eV lower with no O–O or metal–metal bond. A wider search can still find lower ones. A sputtered or ALD film isn't made so, and its structure may differ.", "known_errors": "A random sample of defects was repeated, across some tens of amorphous oxides of In or Sn with various other cations. At the same structures, 55 r²SCAN barriers differed in VASP by 0.04 eV (root mean square; 5% of their mean). Against the RPA at the same structures, 227 barriers differed by 14% of their mean in r²SCAN, 8% in HSE06, 7% in DD-PBE0 and 18% in HISS (root mean squares). On average r²SCAN's were 7% lower, and HISS's 7% higher. The following tests are of the same methods in amorphous In–Ga–Zn oxides, and not in this film. At 34 sites r²SCAN's search was repeated with twice the effort and another seed. Of their 50 lowest barriers, 37 stayed within 0.05 eV. The rest moved by a median of 24%, and three several-fold, mostly as the defect began in another form. At the full cutoff and with opposite finite differences, 12 hops' r²SCAN prefactors moved by 0.08 of a decade (root mean square; 20%), but the harmonic approximation itself wasn't tested. Converged again in cells eight times as large, in r²SCAN at the lower cutoff, 61 barriers moved by 0.10 eV (root mean square; 12% of their mean), and most where the defect rearranges the film widely. Nine more had saddles whose filled level lay over r²SCAN's conduction edge or within 0.3 eV of it, and at least four of those ionised. Even with their electrons kept at the defect, the nine fell by 25% on average (17% in HSE06 at those structures), and two by over 75%. ", "lab_check": "Nothing that this method gives for defects in this film has been checked against measurements. Against six measured amorphous oxides with Sn or Mg, HSE06's gaps were on average 31% too narrow, and HISS's and DD-PBE0's 12 and 15% off (root mean squares). What follows is of the same method in oxides of In, Ga and Zn alone. We found no measurement of single hops in a film, or of H⁻'s, so only H⁺'s long-range diffusion was tested. For H⁺ in crystalline In₂O₃, HSE06's diffusivity at 450 °C was 6 times the measured one, within our bar of 30 times, but its activation energy was 44% (0.21 eV) too high, which misses our bar of 25%. In amorphous InGaZnO₄, HSE06's diffusivity (a geometric mean of eight cells) was off from four measured ones by a factor of 12 (from the logarithms' root mean square), within the bar of 30, being about 12 times too low at 100 °C and 19 times too high at 400. Its activation energy was 54% (0.44 eV) over the slope through those four, which misses the bar of 25%, and the other methods' were 46 to 68% over. The search was widened after the first comparison, in which HSE06 had a factor of 14 and 61%. The four are from one study, by way of a later paper's figure, of films rich in H whose ratio we took to be 1:1:1, and don't lie on one line: deuterium's slope up to 200 °C is 0.89 eV, and H's from 300 °C is 1.29. In crystalline ZnO, where we set no bar as measured slopes disagree, HSE06's diffusivity at 300 °C was about 85 times two measured ones, which traps may lower. Models of films' anneals and transistors' drift that were built on like calculations have missed their tests against measurements.", "cell": {"atoms": "In54 Sn6 O93", "side_Å": 12.66, "film's_density_g/cm³": 6.94}, "site": "cell 3, site 134, an O that was chosen at random, apart from its cell's others", "charges": [{"charge": "+1", "start": {"hydrogen_is": "a hydroxyl", "hydrogen": [{"nearest_O_Å": 0.972, "next_O_Å": 2.53, "between_those_O_Å": 2.8, "nearest_O's_metals": "Sn at 2.09 Å (6 O), In at 2.47 Å (6 O)", "Bader_charge_e": 0.59}]}, "search": "15 relaxations at neighbouring places, 43 NEBs and 48 saddles", "hops": [{"hop": "the proton moves to another O", "saddles_on_the_way": 1, "H_moves_Å": [1.51], "film's_change": {"furthest_move": "In by 0.61 Å", "move_over_0.5_Å": "1 In and 3 O", "bonds_broken": "5 In–O", "bonds_made": "4 In–O"}, "saddle": {"its_unstable_mode_moves_most": "H", "hydrogen": [{"nearest_O_Å": 1.232, "next_O_Å": 1.24, "between_those_O_Å": 2.46, "nearest_O's_metals": "In at 2.09 Å (5 O), In at 2.21 Å (5 O), In at 2.62 Å (6 O)", "Bader_charge_e": 0.61}], "atoms_within_3.5_Å_of_the_moving_H_xyz": "H 0.00 0.00 0.00; O 0.97 -0.68 -0.33; O -0.83 0.90 0.19; In 2.12 1.03 0.03; O -1.57 -1.19 -1.63; In 0.32 -1.02 -2.41; Sn -2.38 0.58 -1.04; O 1.12 2.18 1.43; O 1.26 2.68 -1.23; In -0.49 3.18 -0.11; O 0.02 -2.18 2.38; In -0.62 1.78 2.69; In 1.99 -2.08 1.64; O 3.05 -0.04 1.59", "imaginary_wavenumber_cm⁻¹": 1031}, "end": {"hydrogen_is": "a hydroxyl", "hydrogen": [{"nearest_O_Å": 0.974, "next_O_Å": 2.33, "between_those_O_Å": 2.84, "nearest_O's_metals": "In at 2.14 Å (5 O), In at 2.23 Å (5 O)", "Bader_charge_e": 0.6}]}, "end_over_the_start_eV": {"r²SCAN": 0.11, "HSE06": 0.0, "DD-PBE0": 0.01, "HISS": -0.12, "HSE06, relaxed": -0.01}, "barrier_eV": {"HSE06": 0.34, "DD-PBE0": 0.35, "HISS": 0.24, "HSE06, relaxed": 0.32}, "barrier's_range_across_methods": {"eV": 0.23, "percent_of_their_mean": 66}, "zero-point_change_eV": -0.08, "rates": {"100 °C": {"prefactor_THz": 36.0, "log10_of_the_rate_per_second": {"r²SCAN": 7.2, "HSE06": 9.0, "DD-PBE0": 8.9, "HISS": 10.3, "HSE06, relaxed": 9.2}, "range_in_decades": 3.0, "H's_rate_over_D's": 5.3}, "250 °C": {"prefactor_THz": 11.0, "log10_of_the_rate_per_second": {"r²SCAN": 8.5, "HSE06": 9.8, "DD-PBE0": 9.7, "HISS": 10.7, "HSE06, relaxed": 10.0}, "range_in_decades": 2.2, "H's_rate_over_D's": 3.2}, "400 °C": {"prefactor_THz": 6.0, "log10_of_the_rate_per_second": {"r²SCAN": 9.3, "HSE06": 10.3, "DD-PBE0": 10.2, "HISS": 11.0, "HSE06, relaxed": 10.4}, "range_in_decades": 1.7, "H's_rate_over_D's": 2.5}}}, {"hop": "the proton moves to another O", "saddles_on_the_way": 1, "H_moves_Å": [1.47], "film's_change": {"furthest_move": "In by 0.61 Å", "move_over_0.5_Å": "1 In and 3 O", "bonds_broken": "4 In–O", "bonds_made": "4 In–O"}, "saddle": {"its_unstable_mode_moves_most": "H", "hydrogen": [{"nearest_O_Å": 1.2, "next_O_Å": 1.32, "between_those_O_Å": 2.51, "nearest_O's_metals": "In at 2.17 Å (6 O), In at 2.26 Å (6 O), Sn at 2.29 Å (6 O)", "Bader_charge_e": 0.62}], "atoms_within_3.5_Å_of_the_moving_H_xyz": "H 0.00 0.00 0.00; O 0.46 -0.90 0.65; O -0.36 1.12 -0.59; In -0.18 2.49 1.16; In 2.55 -1.23 0.15; O 2.11 -0.28 -2.02; In -0.78 -2.79 0.73; Sn -1.72 1.25 -2.13; O 1.05 1.36 2.54; O -2.50 -1.51 1.00; Sn 0.83 -0.67 2.90; O -0.91 -0.39 -2.98; In 2.52 1.69 -1.45; O -2.04 1.95 1.87; O 1.57 3.02 -0.11; O -1.34 -2.93 -1.27", "imaginary_wavenumber_cm⁻¹": 1063}, "end": {"hydrogen_is": "a hydroxyl", "hydrogen": [{"nearest_O_Å": 0.972, "next_O_Å": 2.85, "between_those_O_Å": 3.03, "nearest_O's_metals": "In at 2.23 Å (5 O), In at 2.26 Å (6 O), Sn at 2.40 Å (6 O)", "Bader_charge_e": 0.6}]}, "end_over_the_start_eV": {"r²SCAN": 0.18, "HSE06": 0.19, "DD-PBE0": 0.19, "HISS": 0.17, "HSE06, relaxed": 0.17}, "barrier_eV": {"HSE06": 0.98, "DD-PBE0": 0.97, "HISS": 1.25, "HSE06, relaxed": 0.97}, "barrier's_range_across_methods": {"eV": 0.45, "percent_of_their_mean": 45}, "zero-point_change_eV": -0.18, "rates": {"100 °C": {"prefactor_THz": 16000.0, "log10_of_the_rate_per_second": {"r²SCAN": 5.3, "HSE06": 3.0, "DD-PBE0": 3.2, "HISS": -0.7, "HSE06, relaxed": 3.1}, "range_in_decades": 6.0, "H's_rate_over_D's": 5.9}, "250 °C": {"prefactor_THz": 3100.0, "log10_of_the_rate_per_second": {"r²SCAN": 7.7, "HSE06": 6.1, "DD-PBE0": 6.2, "HISS": 3.4, "HSE06, relaxed": 6.1}, "range_in_decades": 4.3, "H's_rate_over_D's": 3.4}, "400 °C": {"prefactor_THz": 1400.0, "log10_of_the_rate_per_second": {"r²SCAN": 9.1, "HSE06": 7.8, "DD-PBE0": 7.9, "HISS": 5.7, "HSE06, relaxed": 7.8}, "range_in_decades": 3.3, "H's_rate_over_D's": 2.6}}, "notes": ["Its prefactor is unusually large, as the modes are much softer at the saddle. The harmonic rate may be too high."]}, {"hop": "the proton moves to another O", "saddles_on_the_way": 2, "at_the_highest": "a rearrangement on the way", "H_moves_Å": [2.73], "film's_change": {"furthest_move": "O by 1.01 Å", "move_over_0.5_Å": "1 O and 2 In", "bonds_broken": "5 In–O", "bonds_made": "4 In–O"}, "saddle": {"its_unstable_mode_moves_most": "H", "hydrogen": [{"nearest_O_Å": 0.977, "next_O_Å": 1.82, "between_those_O_Å": 2.66, "nearest_O's_metals": "In at 2.14 Å (6 O), In at 2.17 Å (6 O)", "Bader_charge_e": 0.57}], "imaginary_wavenumber_cm⁻¹": 44}, "end": {"hydrogen_is": "a hydroxyl", "hydrogen": [{"nearest_O_Å": 0.977, "next_O_Å": 1.94, "between_those_O_Å": 2.88, "nearest_O's_metals": "In at 2.14 Å (6 O), In at 2.15 Å (6 O), In at 2.53 Å (6 O)", "Bader_charge_e": 0.58}]}, "end_over_the_start_eV": {"r²SCAN": 0.88, "HSE06": 0.86, "DD-PBE0": 0.86, "HISS": 0.83}, "barrier_eV": {"HSE06": 1.01, "DD-PBE0": 1.01, "HISS": 0.95, "HSE06, relaxed": 1.0}, "barrier's_range_across_methods": {"eV": 0.12, "percent_of_their_mean": 12}, "zero-point_change_eV": 0.02, "rates": {"100 °C": {"prefactor_THz": 0.39, "log10_of_the_rate_per_second": {"r²SCAN": -2.8, "HSE06": -2.0, "DD-PBE0": -2.0, "HISS": -1.2, "HSE06, relaxed": -1.9}, "range_in_decades": 1.6, "H's_rate_over_D's": 1.1}, "250 °C": {"prefactor_THz": 0.42, "log10_of_the_rate_per_second": {"r²SCAN": 1.4, "HSE06": 1.9, "DD-PBE0": 1.9, "HISS": 2.5, "HSE06, relaxed": 2.0}, "range_in_decades": 1.1, "H's_rate_over_D's": 1.1}, "400 °C": {"prefactor_THz": 0.42, "log10_of_the_rate_per_second": {"r²SCAN": 3.7, "HSE06": 4.1, "DD-PBE0": 4.1, "HISS": 4.5, "HSE06, relaxed": 4.1}, "range_in_decades": 0.9, "H's_rate_over_D's": 1.0}}, "notes": ["At the end, relaxing in HSE06 led to another structure, with a move of 0.5 Å, so that has no value."]}]}, {"charge": "−1", "start": {"hydrogen_is": "H on metal", "hydrogen": [{"nearest_O_Å": 2.498, "its_metals": "In at 1.89 Å (5 O), In at 2.17 Å (6 O)", "Bader_charge_e": -0.47}]}, "search": "22 relaxations at neighbouring places, 15 NEBs and 24 saddles", "ionising": "It can give electrons to the conduction band, as it becomes a hydroxyl. In r²SCAN the lowest such way found has its top 0.57 eV over the start. That is only an upper bound, and has no rate, since the band lies well over its true edge at this k-point. That way is lower than any hop that was found at this charge, so in r²SCAN it would probably ionise first.", "hops": [{"hop": "H moves among the metals", "saddles_on_the_way": 3, "H_moves_Å": [2.81], "film's_change": {"furthest_move": "O by 1.12 Å", "move_over_0.5_Å": "9 O and 4 In", "bonds_broken": "12 In–O", "bonds_made": "7 In–O"}, "saddle": {"its_unstable_mode_moves_most": "H", "hydrogen": [{"nearest_O_Å": 2.4, "its_metals": "In at 2.00 Å (5 O), In at 2.39 Å (6 O)", "Bader_charge_e": -0.43}], "imaginary_wavenumber_cm⁻¹": 97}, "end": {"hydrogen_is": "H on metal", "hydrogen": [{"nearest_O_Å": 2.404, "its_metals": "In at 1.82 Å (5 O), In at 2.20 Å (5 O)", "Bader_charge_e": -0.39}]}, "end_over_the_start_eV": {"r²SCAN": 0.99, "HSE06": 0.72, "DD-PBE0": 0.73, "HISS": 0.51, "HSE06, relaxed": 0.71}, "barrier_eV": {"HSE06": 1.08, "DD-PBE0": 1.09, "HISS": 1.1, "HSE06, relaxed": 1.08}, "barrier's_range_across_methods": {"eV": 0.13, "percent_of_their_mean": 12}, "zero-point_change_eV": -0.01, "rates": {"100 °C": {"prefactor_THz": 23.0, "log10_of_the_rate_per_second": {"HSE06": -1.3, "DD-PBE0": -1.4, "HISS": -1.4, "HSE06, relaxed": -1.2}, "range_in_decades": 0.2, "H's_rate_over_D's": 1.2}, "250 °C": {"prefactor_THz": 24.0, "log10_of_the_rate_per_second": {"HSE06": 2.9, "DD-PBE0": 2.9, "HISS": 2.8, "HSE06, relaxed": 3.0}, "range_in_decades": 0.1, "H's_rate_over_D's": 1.1}, "400 °C": {"prefactor_THz": 24.0, "log10_of_the_rate_per_second": {"HSE06": 5.3, "DD-PBE0": 5.2, "HISS": 5.2, "HSE06, relaxed": 5.3}, "range_in_decades": 0.1, "H's_rate_over_D's": 1.1}}, "notes": ["At the saddle, in r²SCAN, the highest filled level lies over the conduction edge or within 0.3 eV of it, so in a larger cell the band may take its electrons.", "At the end, in r²SCAN, the highest filled level lies over the conduction edge or within 0.3 eV of it, so in a larger cell the band may take its electrons."]}, {"hop": "H moves among the metals", "saddles_on_the_way": 4, "at_the_highest": "a rearrangement on the way", "H_moves_Å": [2.86], "film's_change": {"furthest_move": "O by 1.48 Å", "move_over_0.5_Å": "10 O and 4 In", "bonds_broken": "12 In–O and 1 Sn–O", "bonds_made": "8 In–O"}, "saddle": {"its_unstable_mode_moves_most": "O", "hydrogen": [{"nearest_O_Å": 2.206, "its_metals": "Sn at 1.73 Å (5 O)", "Bader_charge_e": -0.29}], "moving_O's_metals": "In at 1.99 Å (5 O), In at 2.00 Å (6 O)", "imaginary_wavenumber_cm⁻¹": 107}, "end": {"hydrogen_is": "H on metal", "hydrogen": [{"nearest_O_Å": 2.375, "its_metals": "Sn at 1.73 Å (5 O)", "Bader_charge_e": -0.36}]}, "end_over_the_start_eV": {"r²SCAN": 1.09, "HSE06": 1.02, "DD-PBE0": 1.02, "HISS": 1.04, "HSE06, relaxed": 1.01}, "barrier_eV": {"HSE06": 1.18, "DD-PBE0": 1.18, "HISS": 1.17, "HSE06, relaxed": 1.17}, "barrier's_range_across_methods": {"eV": 0.14, "percent_of_their_mean": 11}, "zero-point_change_eV": 0.02, "other_saddles_that_slow_it": [{"over_r²SCAN's_highest_eV": {"r²SCAN": -0.02, "HSE06": 0.02, "DD-PBE0": 0.02, "HISS": 0.06}, "imaginary_wavenumber_cm⁻¹": 169, "zero-point_change_eV": 0.0, "prefactor_THz": {"100 °C": 6.0, "250 °C": 6.1, "400 °C": 6.1}}, {"over_r²SCAN's_highest_eV": {"r²SCAN": -0.05, "HSE06": -0.1, "DD-PBE0": -0.1, "HISS": -0.16}, "imaginary_wavenumber_cm⁻¹": 62, "zero-point_change_eV": 0.05, "prefactor_THz": {"100 °C": 1.4, "250 °C": 2.0, "400 °C": 2.4}}], "rates": {"100 °C": {"prefactor_THz": 15.0, "log10_of_the_rate_per_second": {"HSE06": -3.5, "DD-PBE0": -3.6, "HISS": -3.9, "HSE06, relaxed": -3.4}, "range_in_decades": 0.5, "H's_rate_over_D's": 0.9}, "250 °C": {"prefactor_THz": 20.0, "log10_of_the_rate_per_second": {"HSE06": 1.1, "DD-PBE0": 1.0, "HISS": 0.9, "HSE06, relaxed": 1.2}, "range_in_decades": 0.3, "H's_rate_over_D's": 1.0}, "400 °C": {"prefactor_THz": 23.0, "log10_of_the_rate_per_second": {"HSE06": 3.6, "DD-PBE0": 3.6, "HISS": 3.5, "HSE06, relaxed": 3.7}, "range_in_decades": 0.2, "H's_rate_over_D's": 1.0}}, "notes": ["At the saddle, in r²SCAN, the highest filled level lies over the conduction edge or within 0.3 eV of it, so in a larger cell the band may take its electrons.", "Its rates, and H's over D's (in r²SCAN), count the other saddles given too, while the barrier and the prefactor beside them are those of r²SCAN's highest alone. A height over it is from single points at both saddles, as the search left them, with spin tested only at a narrow gap. Relaxed HSE06 takes HSE06's."]}]}], "note_on_the_runs": "A run of rough relaxations has up to four, with the time of all and the steps of the longest.", "run_times": ["rough r²SCAN relaxations of a search, in our DFT code, 10 runs (154 atoms): 405 to 1,528 s each on 4 vCPUs (AMD EPYC, Intel Xeon).", "rough r²SCAN bands, with their saddles and descents, in our DFT code, 58 runs (154 atoms): 373 to 5,590 s each on 4 vCPUs (AMD EPYC, Intel Xeon).", "r²SCAN saddle search and single point, in our DFT code, 6 runs (154 atoms): 179 to 1,116 s each on 8 vCPUs (AMD EPYC, Intel Xeon).", "single points in HSE06, DD-PBE0, HISS, with the search for lower states, in our DFT code, 10 runs (154 atoms): 36 to 94 s each on one H100.", "HSE06 saddle search and single point, in our DFT code, 5 runs (154 atoms): 28 to 50 s each on one H100.", "r²SCAN relaxation and single point, in our DFT code, 5 runs (154 atoms): 158 to 317 s each on 8 vCPUs (AMD EPYC).", "HSE06 relaxation and single point, in our DFT code, 5 runs (154 atoms): 22 to 41 s each on one H100.", "the whole cell's rough r²SCAN force constants, by finite differences, in our DFT code, 10 runs (154 atoms): 158 to 185 s each on one H100.", "single points in r²SCAN, HSE06, DD-PBE0, HISS, with the search for lower states, in our DFT code, 6 runs (154 atoms): 39 to 114 s each on one H100."]}